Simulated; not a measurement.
{"formula": "ZnGaON", "space_group": "Pmc2_1", "property": "lattice thermal conductivity", "of": {"temperature_K": 300}, "method": {"name": "the phonons' Boltzmann equation with three-phonon, four-phonon and isotope scattering, and wave-like tunnelling between branches, on forces from r²SCAN", "program": "The DFT code, phono3py 4.13 and FourPhonon 1.3, with our own scripts for the force constants", "known_error": "In our test of r²SCAN near 300 K on 44 crystals that are bonded in three dimensions, it lay typically 13% above single crystals' measured values and 50% above polycrystals', and one in ten was off by a factor of 2."}, "notes": ["The conductivity is a mean over directions, for the perfect lattice as it is at 0 K, whether or not that survives to this temperature.", "The force constants were fitted to the forces in 178 randomly displaced supercells, with Born charges found by perturbation theory with r²SCAN.", "The strongest bonds set the cubic forces' share, which says little of a loosely held atom.", "The carriers' medians are weighted by the heat that each mode carries, and that of the free path needn't be the product of the other two. These medians follow whichever modes still carry the heat, so more scattering can raise them.", "Branches are counted from the lowest at each wavevector.", "The phonons' mesh has 1,377 wavevectors, and a listed mode's share of the heat is that of all its equivalent wavevectors together. The modes nearest Γ also stand for the longer waves that the mesh misses, so their shares, and those of the lowest frequencies, depend on the mesh.", "The grains' walls are taken to scatter every phonon. The values by axis within one grain include tunnelling.", "The crystal is taken as perfectly ordered, and any mixing of its elements on one kind of site, as in a solid solution, would usually lower the conductivity, and greatly if their masses differ widely.", "Wavevectors q are in the reciprocal axes of the conventional cell.", "The remaining notes are on the crystal's structure and ground state.", "The gap of an oxide of Zn, Cd, In or tetravalent Sn in r²SCAN is often half the real one."], "values": {"conductivity_W_per_m_K": 38, "conductivity_by_axis_W_per_m_K": {"a": 43, "b": 32, "c": 39}, "isotopically_pure_conductivity_W_per_m_K": 40, "conductivity_in_100_nm_grains_W_per_m_K": 15, "conductivity_by_axis_within_one_100_nm_grain_W_per_m_K": {"a": 18, "b": 12, "c": 16}, "frequency_below_which_heat_is_carried_in_100_nm_grains_cm-1": {"50%": 107, "90%": 213}, "percent_of_heat_by_the_lowest_three_branches_in_100_nm_grains": 58, "lattice_thermal_diffusivity_mm2_per_s": 14, "isochoric_heat_capacity_MJ_per_m3_K": 2.69, "heat_carriers": {"median_free_path_nm": 220, "median_speed_km_per_s": 3.1, "median_lifetime_ps": 64, "percent_of_heat_capacity_that_carries_half_the_heat": 0.95}, "frequency_below_which_heat_is_carried_cm-1": {"50%": 67, "90%": 171}, "percent_of_heat_by_frequency_cm-1": {"0 to 25": 8, "25 to 50": 23, "50 to 75": 26, "75 to 100": 17, "100 to 125": 8, "125 to 150": 5, "150 to 175": 4, "175 to 200": 4, "200 to 225": 2, "over 225": 3}, "percent_of_heat_by_branch": {"1": 29, "2": 30, "3": 21, "4": 3, "5": 2, "6": 2, "7 to 24": 13}, "modes_that_carry_the_most_heat": [{"branch": 2, "at": "q = (1/17, 0, 0)", "equivalent_wavevectors": 2, "frequency_cm-1": 21, "speed_km_per_s": 3.4, "lifetime_ps": 720, "percent_of_heat": 2.3}, {"branch": 3, "at": "q = (1/17, 1/9, 1/9)", "equivalent_wavevectors": 8, "frequency_cm-1": 72, "speed_km_per_s": 6.1, "lifetime_ps": 64, "percent_of_heat": 2.3}, {"branch": 3, "at": "q = (1/17, 0, 0)", "equivalent_wavevectors": 2, "frequency_cm-1": 40, "speed_km_per_s": 6.5, "lifetime_ps": 190, "percent_of_heat": 2.2}, {"branch": 3, "at": "q = (1/17, 0, 1/9)", "equivalent_wavevectors": 4, "frequency_cm-1": 60, "speed_km_per_s": 6.3, "lifetime_ps": 100, "percent_of_heat": 2.2}, {"branch": 2, "at": "q = (1/17, 1/9, 1/9)", "equivalent_wavevectors": 8, "frequency_cm-1": 42, "speed_km_per_s": 3.9, "lifetime_ps": 140, "percent_of_heat": 2.1}, {"branch": 2, "at": "q = (0, 1/9, 0)", "equivalent_wavevectors": 2, "frequency_cm-1": 22, "speed_km_per_s": 3.2, "lifetime_ps": 620, "percent_of_heat": 2.0}, {"branch": 3, "at": "q = (1/17, 1/9, 0)", "equivalent_wavevectors": 4, "frequency_cm-1": 59, "speed_km_per_s": 6.3, "lifetime_ps": 97, "percent_of_heat": 2.0}, {"branch": 3, "at": "q = (0, 1/9, 0)", "equivalent_wavevectors": 2, "frequency_cm-1": 43, "speed_km_per_s": 6.4, "lifetime_ps": 150, "percent_of_heat": 1.9}], "heat_capacity_weighted_anharmonic_linewidth_percent_of_frequency": 0.94, "cubic_forces_at_classical_thermal_displacements_percent_of_harmonic": 17, "four_phonon_percent_of_heat_carrying_phonons_scattering": 7, "tunnelling_percent_of_conductivity": 0}, "structure": {"cell": {"a": 3.227, "b": 5.541, "c": 5.229}, "sites": [["Zn", "2a", 0, 0.175, 0], ["Ga", "2b", 0.5, 0.3482, 0.4839], ["O", "2a", 0, 0.1805, 0.6009], ["N", "2b", 0.5, 0.3368, 0.1234]], "relaxed_in": "r²SCAN", "starting_structure": "a calculated one from the Materials Project"}, "ground_state": {"method": "r²SCAN", "program": "dft", "energy_above_hull_meV_per_atom": 76, "magnetic_order": "none"}, "notes_on_the_results": {"notes": ["The conductivity would be 7% higher without four-phonon scattering, and 1% lower in the relaxation-time approximation.", "Our own correction for the longest sound waves, which phono3py's mesh samples poorly, gives 12% of the conductivity.", "By the fitted force constants, the lowest optical mode at Γ is 110 cm⁻¹, moving the atoms mostly along a, with 84% of its kinetic energy on Zn and 13% on N; and the lowest mode of the waves that double the cell, at q = (0, 1/2, 0), is 69 cm⁻¹, moving the atoms mostly along c, with 54% of its kinetic energy on Ga and 30% on Zn. A mode can be low because its atoms are heavy, so these shares needn't show which atom is held most loosely.", "A separate calculation of its harmonic spectrum, by frozen waves, found no imaginary mode at its own wavevectors.", "The remaining notes are on the crystal's structure and ground state.", "The crystal lies 76 meV per atom above another structure of this formula, one from our own calculations in space group P3m1."]}, "run_times": {"this_property": ["Drawing of randomly displaced supercells: 2 s on 4 vCPUs (AMD EPYC).", "r²SCAN single point, 148 runs: from 6 s (24 atoms, 18 k-points) to 79 s (32 atoms, 18 k-points) on 4 vCPUs, summing to 43 min.", "r²SCAN single point, 34 runs: from 6 s to 27 s (both of those: 40 atoms, 16 k-points) on 16 vCPUs, summing to 6.3 min.", "r²SCAN DFPT permittivity and Born charges with their ground state (8 atoms, 224 k-points, further k-points of its own for the field's response): 85 s on 4 vCPUs (Intel Xeon Platinum 8488C).", "phono3py and FourPhonon, phonon Boltzmann transport with three-phonon scattering and randomly sampled four-phonon processes, after a fit of force constants to given forces (8 atoms, 1,377 three-phonon q-points): 8.5 min on 16 vCPUs (Intel Xeon).", "Together these used 6.9 vCPU-hours."]}}